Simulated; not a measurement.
{"formula": "Mg3Si6P8", "space_group": "P4_332", "property": "point defect", "of": {"defect": "S on P's site", "site": ["P", "24e", 0.1117, 0.1374, 0.3757]}, "method": {"name": "DD-RSH-CAM supercell at one k-point, with the atoms held where r²SCAN left them after a search in PBEsol, and corrected for its size", "program": "VASP 6.6.1, with our DFT code for the band gap and the permittivities, and pydefect 0.10.1 for the correction", "known_error": "Seventeen donors' levels were 0.19 eV from measured ones on average, but the six deeper than 0.1 eV were 0.4 off and the worst 1.7."}, "notes": ["Only the nearest neighbours are listed, so longer bonds may be left out.", "The remaining notes are on the crystal's structure and ground state.", "The gap in r²SCAN is typically 20 to 30% too narrow, by our tests."], "values": {"host_band_gap_eV": 2.84, "stable_charges": [1, -1], "transition_levels": [{"charges": "+1/-1", "above_valence_band_eV": 2.13, "below_conduction_band_eV": 0.71}]}, "structure": {"cell": {"a": 11.287}, "sites": [["Mg", "4a", 0.125, 0.125, 0.125], ["Mg", "8c", 0.4888, 0.4888, 0.4888], ["Si", "24e", 0.049, 0.3198, 0.4205], ["P", "8c", 0.3537, 0.3537, 0.3537], ["P", "24e", 0.1117, 0.1374, 0.3757]], "relaxed_in": "r²SCAN", "starting_structure": "a calculated one from the Open Quantum Materials Database"}, "ground_state": {"method": "r²SCAN", "program": "our DFT code", "energy_above_hull_meV_per_atom": 8, "magnetic_order": "none"}, "notes_on_the_results": {"notes": ["Charges from +1 to −1 were calculated, in a supercell of 68 atoms whose images lie 11.3 Å apart. There, at one mean-value k-point, away from Γ, VASP relaxed 13 defect structures with PBEsol, and then, with r²SCAN, the best at each charge that the defect held. A relaxation stops, often at its first step in the second functional, once it is predicted to gain under 4 meV more in the first or 8 meV in the second, and that gain is counted. One that runs out of steps may have up to 50 meV left. The size correction (after Kumagai and Oba) uses a static permittivity of 10.9. Of two sites it is on the one that is lowest at a charge of +1, by 0.70 eV in PBEsol. Its other charges were started only there, and on another site its levels may differ.", "VASP then ran DD-RSH-CAM on three of the defect's structures and on the perfect cell, with the atoms held. Those are the states that were stable in r²SCAN or might become so, and the hybrid hasn't tested any other charge. The valence-band top is the perfect cell's highest level, moved by r²SCAN's step from its k-point to the true top, and the gap of 2.8 eV is DD-RSH-CAM's by our DFT code. DD-RSH-CAM's share of exact exchange falls from 100% at short range to 12% at long range, which is the inverse of the crystal's electronic permittivity, and is half way between at 0.4 Å.", "As the Fermi level rises through the gap, the defect's charge goes from +1 to −1. (+1/−1) lies 2.13 eV above the valence-band top and 0.71 eV below the conduction-band bottom. It takes more than one electron at once (negative U), and there the charge 0 lies 0.31 eV higher.", "Counting from the valence-band top, the study from r²SCAN's energies, in HSE06's gap of 2.7 eV, has (+1/−1) at 2.04 eV. That puts (+1/−1) 0.65 eV below HSE06's conduction-band bottom.", "At a charge of +1, it has 2 Si at 2.22 Å and 1 Mg at 2.52 Å, where P had 2 Si at 2.23 Å and 1 Mg at 2.51 Å. At a charge of −1, it has 1 Si at 2.13 Å and 1 Mg at 2.46 Å, where P had 2 Si at 2.23 Å and 1 Mg at 2.51 Å (of which 1 Si is now 3.22 Å away), and lies 1.0 Å off the site."]}, "run_times": {"this_property": ["Our DFT code, r²SCAN DFPT permittivity and Born charges with their ground state (68 atoms, 3×3×3 k-mesh, further k-points of its own for the field's response): 82 s on 16 vCPUs (Intel Xeon).", "Our DFT code, RPA@r²SCAN dielectric matrix at one q-point with its ground state (68 atoms, 1 k-point, 5,999 empty bands, 100 eV screening cutoff): 19 min on 16 vCPUs (Intel Xeon).", "Our DFT code, DD-RSH-CAM single point (68 atoms, 4 k-points): 1.8 min on 32 vCPUs (AMD EPYC).", "Our DFT code, DD-RSH-CAM's screened stand-in single point with band energies (68 atoms, 4 k-points, bands at 3 k-points): 3.5 min on 32 vCPUs (AMD EPYC).", "Our DFT code, r²SCAN single point (68 atoms, 2×2×2 k-mesh): 41 s on 4 vCPUs (Intel Xeon).", "Our DFT code, HSE06 single point with band energies (68 atoms, 4 k-points, bands at 3 k-points): 6.2 min on 32 vCPUs (Intel Xeon).", "Our DFT code, r²SCAN single point with band energies (68 atoms, 3×3×3 k-mesh, bands at 4 k-points): 40 s on 16 vCPUs (Intel Xeon).", "Our DFT code, r²SCAN DFPT Γ-point phonons, permittivity and Born charges with their ground state (68 atoms, 3×3×3 k-mesh, further k-points of its own for the field's response): 6.9 min on 16 vCPUs (Intel Xeon).", "pydefect, finite-size charge corrections, 14 runs: 2 to 3 s each on 4 vCPUs (Intel Xeon), summing to 29 s.", "Its runs, timed or not, include those on the perfect crystal, and the semilocal search for the defect's structures."]}}